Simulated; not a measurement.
{"formula": "BaYZn3GaO7", "space_group": "P6_3mc", "property": "band gap under pressure", "method": {"name": "r²SCAN, from cells of slightly less and more volume with the shape and atoms relaxed, at 0 K", "program": "dft", "known_error": "In our tests of r²SCAN on nine mostly stiff crystals without moments, the gap's dE/d ln V was on average 1.0 eV from the measured one and its dE/dP 7 meV per GPa, though a soft crystal's error per GPa can be many times that."}, "notes": ["The remaining notes are on the crystal's structure and ground state.", "The gap in r²SCAN is typically 20 to 30% too narrow, by our tests."], "structure": {"cell": {"a": 6.336, "c": 10.304}, "sites": [["Ba", "2b", "1/3", "2/3", 0], ["Y", "2b", "1/3", "2/3", 0.3488], ["Zn", "6c", 0.1708, 0.8292, 0.6643], ["Ga", "2a", 0, 0, 0.4137], ["O", "2a", 0, 0, 0.2326], ["O", "6c", 0.1588, 0.8412, 0.4719], ["O", "6c", 0.4929, 0.5071, 0.2144]], "relaxed_in": "r²SCAN", "starting_structure": "a calculated one from the Materials Project"}, "values": {"gap_slope_with_pressure_meV_per_GPa": 24.7, "gap_slope_with_log_volume_eV": -3.18, "least_direct_gap_slope_with_log_volume_eV": -3.18, "hydrostatic_bulk_modulus_GPa": 129}, "ground_state": {"method": "r²SCAN", "program": "dft", "energy_above_hull_meV_per_atom": 0, "band_gap_eV": 2.86, "magnetic_order": "none"}, "notes_on_the_results": {"notes": ["With 2% less and more volume (steps of 0.02 in ln V), and the shape and atoms relaxed, the pressure changes by +2.69 and −2.46 GPa, which is a bulk modulus of 129 GPa. Each 1% of volume changes a by 0.29% and c by 0.43%.", "The r²SCAN gap changes by +64 meV when squeezed and by −64 meV when stretched, so dE/d ln V is −3.18 eV and dE/dP is 24.7 meV per GPa.", "The gap stays direct, so the least direct gap has nearly the same slope."]}, "run_times": {"this_property": ["r²SCAN relaxation in a fixed cell, 5 runs (26 atoms, 144 k-points): from 21 s (2 steps) to 50 s (6 steps) on 16 vCPUs (AMD EPYC), summing to 2.6 min.", "r²SCAN single point with band energies, 3 runs (26 atoms, 48 k-points, bands at 34 k-points): 14 to 16 s each on 16 vCPUs (AMD EPYC), summing to 45 s.", "Together these used 54 vCPU-minutes."]}}